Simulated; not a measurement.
{"formula": "La6SnSb5", "space_group": "C2/m", "property": "Bader charges", "method": {"name": "r²SCAN+rVV10, with Bader's analysis of the density", "program": "our DFT code", "known_error": "In our tests on over 100 crystals, our DFT code's and VASP's mean charges of an element differed by 0.01 e in the median, and by about 0.3 e at most, in perchlorates, where our DFT code's match a calculation with all the electrons."}, "notes": ["A Bader charge is not an oxidation state: in a salt it's usually smaller, and in an alloy it also counts how the atoms share the space.", "Our own script averages the atoms' charges, and gives any maximum of the density on a bond between two like atoms of a non-metal or metalloid to those atoms.", "Electrons between the atoms, as in an electride, count as an atom's unless the density has a maximum there.", "The values leave out spin–orbit coupling."], "values": {"mean_charges_e": {"La": 1.56, "Sn": -1.51, "Sb": -1.57}, "mean_basin_volumes_Å3": {"La": 24.8, "Sn": 45.1, "Sb": 44.9}}, "structure": {"cell": {"a": 8.011, "b": 13.866, "c": 7.991, "beta": 109.6}, "sites": [["La", "4i", 0.2517, 0, 0.7491], ["La", "8j", 0.2491, 0.3323, 0.7501], ["Sn", "2a", 0, 0, 0], ["Sb", "2d", 0, 0.5, 0.5], ["Sb", "4g", 0, 0.3335, 0], ["Sb", "4h", 0, 0.1671, 0.5]], "relaxed_in": "r²SCAN+rVV10", "starting_structure": "a calculated one from the Alexandria database"}, "ground_state": {"method": "r²SCAN+rVV10", "program": "our DFT code", "energy_above_hull_meV_per_atom": 55, "magnetic_order": "none"}, "run_times": {"this_property": ["Our DFT code, r²SCAN+rVV10 single point with Bader charges (12 atoms, 252 k-points): 30 s on 16 vCPUs (AMD EPYC)."]}}